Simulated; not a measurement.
{"formula": "Ba2FeGe2O7", "space_group": "P-42_1m", "property": "magnetic ground state among collinear orders", "method": {"name": "r²SCAN+U (U = 2.5 eV on Fe)", "program": "dft", "known_error": "On oxides and halides with a U in our tests, it told rightly whether a magnet has a net moment or is an antiferromagnet in 158 of 184, missed measured ordered moments by 0.3 μB on average, and gave an order to 10 of 11 that really have none. Its competing phases and elements may have used one too. Put on one zero, their energies agreed within 0.13 meV per atom in nine of ten, but about one magnetic run in fifty ended in another state."}, "notes": ["The moments are spins alone, and a site's is that within a sphere whose radius is about 0.4 of its atom's shortest bond.", "A label such as O3 counts that element's sites, in the structure's order.", "In our tests on oxides, the gap in r²SCAN with a U missed measured ones by 0.5 eV on average, and was about as often too wide as too narrow."], "caution": "Some of these results are doubtful; see the notes after them.", "structure": {"cell": {"a": 8.516, "c": 5.493}, "sites": [["Ba", "4e", 0.1662, 0.6662, 0.4921], ["Fe", "2a", 0, 0, 0], ["Ge", "4e", 0.3615, 0.8615, 0.0351], ["O", "2c", 0, 0.5, 0.8419], ["O", "4e", 0.3642, 0.8642, 0.7209], ["O", "8f", 0.0793, 0.1879, 0.8187]], "relaxed_in": "r²SCAN+U (U = 2.5 eV on Fe)", "starting_structure": "a calculated one from the Materials Project"}, "values": {"magnetic_order": "antiferromagnetic", "kind_of_order_is_decided_in_this_method": true, "net_moment_μB_per_formula_unit": 0.0, "site_moments_μB": {"Fe": [3.36, -3.36], "O3": [0.04, -0.04]}, "list_of_orders": [{"order": "spins opposed in all of the Fe–Fe pairs at 5.49 Å and all at 6.02 Å", "energy_meV_per_magnetic_atom": -2.3}, {"order": "the ground state's order (spins opposed in none of the Fe–Fe pairs at 5.49 Å and all at 6.02 Å)", "energy_meV_per_magnetic_atom": -2.3}, {"order": "spins opposed in none of the Fe–Fe pairs at 5.49 Å and half at 6.02 Å", "energy_meV_per_magnetic_atom": -1.2}, {"order": "spins opposed in all of the Fe–Fe pairs at 5.49 Å and half at 6.02 Å", "energy_meV_per_magnetic_atom": -1.2}, {"order": "parallel spins", "energy_meV_per_magnetic_atom": 0}]}, "ground_state": {"method": "r²SCAN+U", "program": "dft", "energy_above_hull_meV_per_atom": 0}, "notes_on_the_results": {"notes": ["By their coarse meshes of k-points, the list's energies can be several meV off.", "The lowest calculated mixture of competing phases rests on the fitted energy of Fe, with which that metal's compounds are usually off by 0.1 eV for each of its atoms, and seldom by over 0.3. Alloys and other metal-rich compounds of Fe are left out in r²SCAN+U, and one of them might lower the mixture.", "Spins are parallel out to 5.49 Å, and opposed in all of the Fe–Fe pairs at 6.02 Å and in all at 8.15 Å. The spins form alternating (100) layers, 4.3 Å apart.", "This is the lowest state found from seven collinear starts. The list's distances and energies, per Fe, are from rougher runs with fewer k-points, on the structure relaxed from parallel spins. With the full k-points, and relaxed only where that promised a gain, this state lies 2.3 meV per Fe below parallel spins. Relaxing this order promised next to no gain, so its structure is the one to which the parallel start relaxed. The list leaves out further states, from 0.0 up.", "The electrons with a U may settle in several states, and this is the lowest that a search found in this cell."]}}